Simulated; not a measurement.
{"property": "adsorption energy", "adsorbate": "ZnEt2", "adsorbate_name": "diethylzinc", "adsorbate_formula": "C4H10Zn", "surface": "bare bixbyite In₂O₃(111)", "series": ["Adsorption of compounds of Zn on bare bixbyite In₂O₃(111), changing the ligands", "Adsorption of ZnEt2 on bare oxides, changing the oxide", "Adsorption of ZnEt2 on bixbyite In₂O₃(111), changing how the surface is ended"], "definition": "The energy of the slab with one adsorbate, less those of the relaxed clean slab and the free adsorbate, so that a negative one means binding. It has no zero-point, thermal or spin–orbit term.", "method": "Plane-wave PAW DFT, with a dipole correction and Gaussian smearing of 0.01 eV, extrapolated to none. r²SCAN+rVV10 relaxed the slabs at a cutoff of 570 eV with the Γ point. rev-vdW-DF2, RPBE-D3, HSE06-D3 and ωB97M-V are self-consistent single points on those structures, at 510 eV (570 for ωB97M-V). D3 is the dftd3 library's, with zero damping for RPBE and Becke–Johnson damping for HSE06. The free adsorbate is in a box, at Γ, relaxed from a conformer that the learned potential OrbMol chose. The DFT code's cutoffs are the middle of a smooth edge, and its single points have its search for lower electronic states. The slab's runs have no spin, and that with the adsorbate was tested for a magnetic state.", "slab": "The slab was cut from the bulk crystal, with 3 trilayers, of which the lowest is held. Its back is bare and relaxed. Its cell has 72 O and 48 In, and one adsorbate on one side, which is 0.56 per nm².", "search": "The learned potential PET-MAD with D3 and another learned potential proposed poses from 240 starts and 48 further moves. DFT took a few steps in 13 trials, and went on to relax 5. The search was for the whole molecule, and didn't look for its reactions, whose products may lie much lower. Starts were put in contact, so a barrier may lie between the gas and a structure here.", "known_errors": "Against 25 measured energies of small molecules on bare MgO, TiO₂ and ZnO, r²SCAN+rVV10 passed our check. It missed them by 0.12 eV on average (20% of their mean), always binding too strongly, and changes between like cases by 0.08 eV (23%). The other methods' errors in the energies were 9% in rev-vdW-DF2, 17% in RPBE-D3, 24% in HSE06-D3 and 19% in ωB97M-V. None of those adsorbates had Zn, so this case counts as unchecked. In 76 adsorptions of molecules on silicon and, less often, its oxide and nitride, mostly weak ones, the mean differences from our values corrected to CCSD(T) were 8% (0.05 eV) for r²SCAN+rVV10, 10% for rev-vdW-DF2, 12% for ωB97M-V, 15% for RPBE-D3 and 17% for HSE06-D3. In 70 random cases, two searches that were at least as thorough as this one differed by over 0.05 eV in five (by up to 1.2 eV, or about 50%), and in a sixth only one of them found a minimum with the molecule whole. So a lower structure is missed in a few per cent or more. In 25 cases, 1.3 to 2 times the area moved the energy by 0.02 eV on average (1%), and 0.19 at most. In 27 cases on nine crystalline faces, a slab half as thick again moved it by 0.01 eV on average (1%) and 0.08 at most, but on rutile TiO₂(110) the thickness moved it by up to 0.3 eV (12%).", "doubts": ["Some of these results are doubtful; see the notes after them."], "adsorption_energy_eV": {"r²SCAN+rVV10": -1.46, "rev-vdW-DF2": -0.93, "RPBE-D3": -0.84, "HSE06-D3": -1.45, "ωB97M-V": -1.45}, "agreement": "The 5 functionals agree on the sign. They span 0.62 eV, or 42% of r²SCAN+rVV10's value.", "lower_product_from_another_start": {"about": "So in r²SCAN+rVV10 the whole adsorbate is at best metastable. The barrier to this wasn't calculated and may be high, and other products may lie lower.", "mesh": "This state may have a partly filled band, so it and the clean slab also had single points with a Γ-centred 3×3 mesh. Those raise its energy in r²SCAN+rVV10 by 0.89 eV (26% of the first value), and give the values here. A rise from filling a band belongs to this coverage, and would be smaller for a more dilute adsorbate.", "binding": "It is split into C2H5Zn (bonded to the surface's O) and C2H5 (bonded to the surface's O). Within the adsorbate 1 Zn–C bond opened. Within the slab 1 In–O bond opened.", "energy_from_the_same_zero_eV": {"r²SCAN+rVV10": -2.58, "rev-vdW-DF2": -2.76, "RPBE-D3": -2.4, "HSE06-D3": null, "ωB97M-V": null}, "why_null": {"HSE06-D3": "It was run only on the first mesh, which is too coarse for this state.", "ωB97M-V": "This state may have a partly filled band, which a hybrid with full exchange at long range doesn't suit."}, "the_same_on_the_first_mesh_which_is_too_coarse_eV": {"r²SCAN+rVV10": -3.46, "rev-vdW-DF2": -3.65, "RPBE-D3": -3.28, "HSE06-D3": -3.32, "ωB97M-V": null}}, "log10_of_the_desorption_rate_per_s": {"about": "Only an estimate, which takes the binding energy for the barrier. Its prefactor of 1e16 per second is assumed, and could be off by two or three powers of ten. Each 0.1 eV of error in the energy is about another, and r²SCAN+rVV10 mostly binds too strongly, so the true rate is probably higher, and may lie outside the range. A reaction may come first.", "150 °C": {"r²SCAN+rVV10": -1, "range_over_the_functionals": [-1, 6]}, "300 °C": {"r²SCAN+rVV10": 3, "range_over_the_functionals": [3, 9]}}, "in_r²SCAN+rVV10": {"geometry": {"about": "A bond here is a distance within 0.4 Å of the sum of two covalent radii, or 0.3 Å with H.", "binding": "Its Zn is bonded to 1 O of the surface.", "bonds_to_the_surface": {"adsorbate Zn (which had bonds to 2 C) to surface O (which had bonds to 3 In)": {"ang": [2.13], "bond_index_ICOBI": [0.11]}}, "height_of_its_lowest_Zn_over_the_outermost_O_ang": 1.14, "its_most_changed_bonds_free_and_adsorbed_ang": {"Zn–C": [[1.93, 1.992], [1.93, 1.983]]}, "angles_free_and_adsorbed_deg": {"at its bonded Zn": [[179.8], [147.3]]}, "largest_move_in_the_slab_but_for_H_ang": {"O": 0.13}, "shortest_distance_to_its_periodic_images_ang": 7.84}, "parts_of_the_energy_eV": {"straining_the_slab": 0.12, "straining_the_adsorbate": 0.37, "joining_the_two_in_those_shapes": -1.95}, "rVV10's_term_within_the_whole_eV": -0.55, "bader_charges_e": {"net_on_the_adsorbate's_atoms": 0.03, "at_its_closest_bonds_before_and_after": {"adsorbate Zn (which had bonds to 2 C)": [0.78, 0.9], "surface O (which had bonds to 3 In)": [-1.23, -1.27]}}, "dipole_of_the_free_adsorbate_debye": 0.04, "shift_of_the_vacuum_level_on_adsorption_eV": -0.25, "other_relaxed_structures_on_the_first_mesh": [{"binding": "Its Zn is bonded to 1 In and 1 O of the surface; 1 of its C is bonded to 1 In of the surface.", "closest_bonds": ["adsorbate Zn (which had bonds to 2 C) to surface In (which had bonds to 5 O), 2.80 Å", "adsorbate Zn (which had bonds to 2 C) to surface O (which had bonds to 3 In), 2.06 Å"], "energy_from_the_same_zero_eV": -1.27}], "structure": {"about": "In Å, from the slab's nearest atom, with z along the outward normal.", "cell_ang": [[14.324, 0.0, 0.0], [-7.162, 12.405, 0.0], [0.0, 0.0, 32.0]], "adsorbate": ["Zn 1.09 -0.86 1.62", "C 3.95 -0.21 2.04", "C 2.54 0.39 2.14", "H 4.73 0.47 2.38", "H 4.05 -1.12 2.63", "H 4.19 -0.50 1.01", "H 2.53 1.41 1.71", "H 2.30 0.59 3.19", "C 1.19 -3.78 2.09", "C 0.20 -2.62 1.93", "H 1.86 -3.61 2.94", "H 0.70 -4.75 2.24", "H 1.86 -3.88 1.22", "H -0.65 -2.93 1.30", "H -0.29 -2.42 2.89"], "nearest_atoms_of_the_slab": ["O 0.00 0.00 0.00", "In 0.09 -2.00 -0.84", "In 1.81 0.90 -0.60", "O 1.70 2.98 -0.01", "In 5.77 0.98 -0.46", "O -0.06 -4.08 -1.01", "O 5.36 -0.94 -1.37", "In 1.54 -5.59 -0.86", "O 2.21 -1.38 -0.82", "O 3.42 -4.66 -0.91", "In 3.96 -2.52 -0.84", "O 3.78 1.49 -1.14", "O -0.06 -6.64 -0.02", "O 7.27 -0.16 0.49", "O -1.95 -1.52 -1.36", "In 3.69 3.67 -0.39", "O 5.68 -3.38 -0.02", "In -1.73 -5.56 -0.65", "O 5.62 3.04 0.13", "In -3.83 -2.14 -0.48", "O -3.25 -4.13 -1.12", "In 7.22 -2.01 -0.62"]}}, "orbital_levels_from_the_vacuum_eV": {"about": "A thin slab's edges differ from a thick crystal's, and may be those of either face. An empty level within 1.2 eV of the vacuum is left out.", "r²SCAN+rVV10": {"clean_slab_over_the_whole_zone": {"highest_filled": -6.5, "lowest_empty": -5.09}, "free_adsorbate": {"highest_filled": -5.64}, "with_the_adsorbate_on_the_mesh": {"highest_filled": -6.27, "lowest_empty": -4.79, "shares_of_those_on_the_adsorbate": [0.05, 0.03]}}, "HSE06": {"clean_slab_over_the_whole_zone": {"highest_filled": -7.18, "lowest_empty": -4.79}, "free_adsorbate": {"highest_filled": -6.17}, "with_the_adsorbate_on_the_mesh": {"highest_filled": -6.81, "lowest_empty": -4.52, "shares_of_those_on_the_adsorbate": [0.84, 0.02]}}}, "notes_on_the_results": {"doubts": ["In the product from another start the highest filled level lies on the slab, and in HSE06 is 1.9 eV above that of the clean one, when both are counted from the vacuum on the slab's far side. That is close to the clean one's gap on the relaxations' mesh (2.4 eV), given that a transfer of charge also shifts the bands. So electrons have probably gone into the slab's conduction band. That energy may then depend more than usual on the coverage and the functional, and a self-trapped state, which could be lower, wasn't searched for."]}, "runs_below": "They are those on the slab with its adsorbate, and any that ran out of memory. The references' had like inputs, and are left out with their warnings. The first steps were stopped after six on purpose, which the DFT code can call a failure.", "run_times": ["run in the DFT code that needed more memory: 34 s on 8 vCPUs (AMD EPYC).", "relaxations with a learned potential, and not DFT (135 atoms): 47 s on one shared H100.", "search for poses with the learned potential PET-MAD-S 1.6.0 and D3 (135 atoms): 1,576 s on 16 vCPUs (AMD EPYC).", "r²SCAN+rVV10 first steps from several poses in the DFT code, 4 runs (135 atoms): 355 to 877 s each on 8 vCPUs (AMD EPYC, Intel Xeon).", "r²SCAN+rVV10 relaxation, 5 runs (135 atoms): 142 to 790 s each on 8 vCPUs (AMD EPYC).", "r²SCAN+rVV10 single point, 5 runs (135 atoms): 158 to 466 s each on 16 vCPUs (AMD EPYC, Intel Xeon).", "rev-vdW-DF2 and RPBE single points, 2 runs (135 atoms): 99 to 117 s each on 8 vCPUs (AMD EPYC).", "HSE06 single point, 2 runs (135 atoms): 17 to 18 s each on one H200.", "ωB97M-V single point, 2 runs (135 atoms): 34 to 41 s each on one H200.", "rev-vdW-DF2 single point (135 atoms): 513 s on 16 vCPUs (Intel Xeon).", "RPBE single point (135 atoms): 184 s on 16 vCPUs (Intel Xeon)."]}